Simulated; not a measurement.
{"step": "Al(CH3CH(CH2)CH3)(Me-amd)* → Al(Me-amd)* + CH3CH(CH2)CH3*", "abbreviations": {"CH3CH(CH2)CH3": "isobutyl, C4H9", "Me-amd": "N,N'-dimethylacetamidinate, C4H9N2"}, "face": "Al₃Sc(111)", "about": "Part of a network of reactions for the thermal atomic layer deposition of Al3Sc on itself. The slab was cut from the crystal at rev-vdW-DF2's lattice (a = 4.094 Å), and is 7.3 Å thick, with its lowest 50% of atoms held and Al and Sc outermost. In rev-vdW-DF2 it had the lowest surface energy of 9 endings of 5 low-index faces that aren't polar, each in its smallest cell, at chemical potentials midway between those of the film's equilibria with its two neighbouring solids. In rev-vdW-DF2's tests of this slab with Cl, CO and an adatom, a finer k-mesh than the energies' moved an energy of adsorption by up to 0.03 eV (2.3%), a wider cell (where the site was the same) by 0.04 eV (2.8%), and more held layers by 0.11 eV (7.6%), where the percentages are of those energies' mean size.", "method": "Plane-wave PAW DFT in our DFT code. rev-vdW-DF2 made the structures and vibrations, from starts that learned potentials proposed, and r²SCAN+rVV10, optB88-vdW and RPBE are single points on those structures. optB88-vdW is close kin to rev-vdW-DF2, so their agreement shows little, and RPBE has no dispersion, so it binds large fragments too weakly. A star marks what is adsorbed. Each fragment is alone in its cell on a clean face, where a film that grows is crowded and rough. Energies are electronic, with no zero-point energy unless they say so. The slab is Al84Sc28, with its lowest 56 atoms held, in a cell of 2.03 nm² by 27.5 Å, with a dipole correction. Its k-mesh is 2×2 shifted for structures and 2×2 shifted for energies, which are extrapolated from a Gaussian smearing of 0.2 eV. Each energy had a search for lower electronic states. rev-vdW-DF2's also tested for a magnet, and the other methods have spin only where it found one. Wavenumbers are with the slab held still, so by the reduced mass the stretch of a bond to one of its atoms is too low, by up to about half where that atom is much the lighter. Reactants and products are each at their lowest found, and apart, from runs that aren't among those timed here. Atoms count as bonded within 1.22 times the sum of their covalent radii plus 0.1 Å, and hollows of different stacking aren't told apart.", "search": "The learned potential PET-MAD began 18 scans and 40 guesses with the bonds half made, and refined the lowest, which it also tried at 24 other places. Another learned potential climbed from 32 copies of the lowest tops. DFT tried 4 of the lowest paths, and a lower one may exist. Moves between sites and conformers are taken to be faster than the step. One calculator jumped between all these structures, which is the likely cause of any warning on its trajectory's energy.", "known_errors": ["Against 15 barriers of small molecules on Ru, Rh, Ir and NiAl, derived from measurements (three are those of functionals that match molecular beams, one of them RPBE), the mean absolute error was 0.41 eV (46% of the mean size) in rev-vdW-DF2, 0.50 (55%) in r²SCAN+rVV10, 0.35 (39%) in optB88-vdW and 0.16 (18%) in RPBE. On average rev-vdW-DF2 put the 7 from the gas 0.56 eV (77%) too low, the 5 splittings on the surface 0.29 eV (31%) too low and the 3 recombinations 0.28 eV (22%) too high. In rev-vdW-DF2, 29 differences between them of over 0.2 eV (0.87 on average) were 58% off, and 86% had the right sign. So rev-vdW-DF2 missed our pass mark (0.2 eV and 25%, with differences under 50% off and 85% right in sign). RPBE met it. Trends between faces are barely tested. No measured case had a halogen, a precursor or a large ligand, or was on Mo or a silicide.", "In all 26 whole reactions that were checked against tabulated enthalpies (of metal halides, carbonyls and RuO₄), all four methods put the way from the gaseous precursor to the film too far uphill, by a mean 1.6 to 1.9 eV a molecule (47% to 57% of the mean size). Their spread doesn't show this error, and how it's shared among the steps is unknown.", "A random 162 steps were searched again on PET-MAD alone, about three times as hard and from another seed. In rev-vdW-DF2 its top was over 0.1 eV lower (about 14% of a typical barrier) in 24, and that much higher in 11. Only 10 of the lower ones were converged saddles that lead to the products, and those were at most 0.5 eV lower.", "As a test of the program alone, VASP made r²SCAN+rVV10 single points on the same structures for 1099 steps of smaller fragments without spin. Its barriers differed from our DFT code's by a mean 0.004 eV (0.6% of their mean size), and by at most 0.03."], "outcome": "The top is a saddle that was converged on DFT's forces, with a negative curvature along its mode. DFT relaxations from its two sides gave the structures before and after it. Those could stop at 0.05 eV/Å, so either may be a shelf and no true minimum.", "top_above_the_reactants_eV": {"rev-vdW-DF2": 1.24, "r²SCAN+rVV10": 1.24, "optB88-vdW": 1.26, "RPBE": 0.91, "range": "0.35 eV, 30% of their mean size (0.02 eV without RPBE)"}, "reaction_energy_eV": {"rev-vdW-DF2": 0.46, "r²SCAN+rVV10": 0.32, "optB88-vdW": 0.51, "RPBE": 0.43, "range": "0.19 eV, 44% of their mean size (0.19 eV without RPBE)", "signs": "agree"}, "rates": {"about": "By transition-state theory, at kT/h over the highest in free energy of the top and the two sides, with no tunnelling, diffusion or count of equivalent paths. Where two fragments meet, a constant is per site, and is to be multiplied by both coverages. The adsorbate's atoms vibrate harmonically on a rigid slab, with imaginary modes and those under 50 cm⁻¹ raised to that, which understates the entropy of what is loosely bound.", "°C": [200, 300, 400], "forward": {"rev-vdW-DF2_zero_point_change_to_the_top_eV": -0.07, "rev-vdW-DF2_prefactor_over_the_top_at_300_°C_per_s": "1.2e+14", "log10_rate_constant_per_s": {"rev-vdW-DF2": [1.5, 3.8, 5.4], "r²SCAN+rVV10": [1.6, 3.8, 5.4], "optB88-vdW": [1.4, 3.7, 5.3], "RPBE": [5.1, 6.7, 7.9], "range": [3.7, 3.0, 2.6], "range_without_RPBE": [0.2, 0.1, 0.1]}}, "backward": {"rev-vdW-DF2_zero_point_change_to_the_top_eV": -0.09, "rev-vdW-DF2_prefactor_over_the_top_at_300_°C_per_s": "6.1e+14", "log10_rate_constant_per_s": {"rev-vdW-DF2": [7.3, 8.7, 9.7], "r²SCAN+rVV10": [5.8, 7.5, 8.6], "optB88-vdW": [7.6, 9.0, 9.9], "RPBE": [10.5, 11.4, 12.0], "range": [4.7, 3.9, 3.4], "range_without_RPBE": [1.8, 1.5, 1.3]}}}, "in_rev-vdW-DF2": {"apart": {"Al(CH3CH(CH2)CH3)(Me-amd)*": "Al to 2 Al and 1 Sc; N to 1 Sc", "Al(Me-amd)*": "Al to 3 Al and 1 Sc; N to 1 Sc", "CH3CH(CH2)CH3*": "C to 1 Al and 1 Sc; C to 1 Sc; H to 1 Sc"}, "along_the_path": {"before": {"eV_against_the_top_on_the_structures_mesh": -1.09, "parting_Al1–C2_Å": 2.0, "bonded": "Al to 2 Al and 1 Sc"}, "top": {"eV_against_the_top_on_the_structures_mesh": 0.0, "parting_Al1–C2_Å": 3.17, "bonded": "Al to 3 Al and 1 Sc; C to 1 Sc; H to 1 Sc"}, "after": {"eV_against_the_top_on_the_structures_mesh": -0.76, "parting_Al1–C2_Å": 4.19, "bonded": "Al to 3 Al; C to 1 Al and 1 Sc; H to 1 Sc"}}, "at_the_top": {"bonds_to_the_slab_Å": {"Al1–Al(s)": [2.64, 2.65, 2.75], "Al1–Sc(s)": [3.41], "C2–Sc(s)": [2.2], "H3–Sc(s)": [2.2]}, "own_bonds_Å": {"C2–C5": 1.52, "C5–C7": 1.54, "C5–C11": 1.53, "Al1–N19": 1.95, "C15–N19": 1.44, "Al1–C20": 2.37, "N19–C20": 1.34, "C20–C21": 1.49, "Al1–N25": 1.94, "C20–N25": 1.34, "N25–C26": 1.44}, "bader_charge_e": -0.23, "bader_charges_e": {"Al1": 1.18, "C2": -0.45, "C5": 0.09, "C7": 0.02, "C11": 0.02, "C15": 0.37, "N19": -1.37, "C20": 0.99, "C21": 0.01, "N25": -1.37, "C26": 0.37}, "work_function_eV": {"clean": 4.43, "with_it": 3.7}, "d_band_centre_of_the_bonded_atoms_when_clean_eV": 1.96, "largest_move_of_a_slab_atom_Å": 0.45, "wavenumbers_cm-1": "76i 28 35 42 45 47 55 67 81 85 102 113 122 141 149 170 193 203 242 249 270 274 310 328 386 402 475 480 551 574 581 795 809 891 921 931 938 949 978 1008 1064 1084 1104 1105 1123 1135 1148 1185 1251 1273 1301 1336 1339 1348 1362 1382 1400 1415 1425 1427 1433 1440 1441 1442 1444 1446 1447 1500 1512 2625 2822 2892 2896 2910 2915 2919 2939 2941 2948 2968 2970 2981 2987 2989 2991 3013 3050", "structure_Å": "Al1 0.00 0.00 1.87; C2 -1.15 2.89 2.45; H3 -1.39 3.95 2.12; H4 -0.05 2.89 2.61; C5 -1.89 2.63 3.76; H6 -1.73 1.58 4.03; C7 -1.36 3.50 4.90; H8 -1.87 3.28 5.86; H9 -1.51 4.57 4.68; H10 -0.27 3.35 5.05; C11 -3.40 2.83 3.59; H12 -3.63 3.86 3.27; H13 -3.82 2.15 2.84; H14 -3.93 2.66 4.54; C15 2.16 1.13 3.98; H16 2.85 0.47 4.55; H17 2.72 1.53 3.12; H18 1.89 1.98 4.63; N19 1.00 0.43 3.49; C20 0.12 -0.24 4.23; C21 0.18 -0.40 5.72; H22 -0.44 0.38 6.19; H23 -0.21 -1.37 6.03; H24 1.20 -0.28 6.09; N25 -0.85 -0.74 3.45; C26 -1.97 -1.52 3.91; H27 -1.67 -2.50 4.32; H28 -2.63 -1.71 3.05; H29 -2.57 -0.99 4.67; Sc(s) -0.98 2.84 0.26; Al(s) -1.65 0.04 -0.18; Al(s) 1.29 1.06 -0.18; Al(s) 0.66 -1.87 -0.04"}}, "notes": ["Whatever has over nine atoms other than H is in a wider cell than the rest. Each energy is taken against its own cell's clean slab."], "run_times": ["a search for a fragment's poses with the learned potential PET-MAD (141 atoms): 1,254 s on 16 vCPUs (AMD EPYC).", "a search for a step's saddles with the learned potential PET-MAD (141 atoms): 3,110 s on 16 vCPUs (Intel Xeon).", "rev-vdW-DF2 search for a saddle and its ends in our DFT code, with the learned potential PET-MAD choosing the steps, 2 runs (141 atoms): 2,160 to 3,298 s each on 16 vCPUs (AMD EPYC, Intel Xeon).", "rev-vdW-DF2 relaxation of a slab in our DFT code (112 atoms): 53 s on 16 vCPUs (AMD EPYC).", "rev-vdW-DF2 single point on a slab in our DFT code, with a search for lower electronic states, 3 runs (112 to 141 atoms): 47 to 405 s each on 16 vCPUs (AMD EPYC, Intel Xeon).", "r²SCAN+rVV10 single point on a slab in our DFT code, with a search for lower electronic states, 2 runs (112 to 141 atoms): 145 to 153 s each on 16 vCPUs (AMD EPYC).", "optB88-vdW single point on a slab in our DFT code, with a search for lower electronic states, 2 runs (112 to 141 atoms): 37 to 96 s each on 16 vCPUs (AMD EPYC, Intel Xeon).", "RPBE single point on a slab in our DFT code, with a search for lower electronic states, 2 runs (112 to 141 atoms): 37 to 40 s each on 16 vCPUs (AMD EPYC, Intel Xeon).", "searches for saddles and their ends with a learned potential, and not DFT (141 atoms): 33 s on one shared H100.", "rev-vdW-DF2 force constants of an adsorbate by finite differences in our DFT code, 5 runs (141 atoms): 836 to 3,405 s each on 16 vCPUs (AMD EPYC, Intel Xeon)."]}